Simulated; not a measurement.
{"series": "Loss of NH2 from Mo(NH2)Z5 as a radical, in the gas", "what_changes": "the ligand Z, which stays", "about": "These values are gathered from the members' own records, and the series may have further members that aren't given here. A pair of members is compared in the methods that have both. The methods disagree on it if two put it in opposite orders, each by more than any stated margin, and it's otherwise too close to tell if one is within that margin. Signs are counted likewise. A percentage is null where the mean size is within the margin. Agreement between methods doesn't show that they're right.", "quantities": [{"quantity": "the reaction's enthalpy at 298 K, in kJ/mol", "methods_and_checks": ["Single points, in Gaussian bases, on PBE0-D3(BJ) structures, with shared vibrational and spin–orbit terms. CCSD(T) is in a triple-zeta basis, with MP2's correction to quadruple zeta. A member may never have been made. The check that follows covers only the members that are marked as within it. On 30 measured transition metals' bond enthalpies (nearly all to F, Cl or methyl, and none of them to Zr or Hf), ωB97M-V is off by a mean of 18 kJ/mol (4.8%), and passes the marks that were set beforehand."], "members": [{"member": "MoF5(NH2) (Z = F)", "ωB97M-V": 202.4, "PBE0-D3(BJ)": 212.1, "r²SCAN-D4": 241.6, "ωB97M(2)": 225.6, "CCSD(T)": 221.7}, {"member": "MoCl5(NH2) (Z = Cl)", "note": "ωB97M-V's reaction energy is 31 kJ/mol below CCSD(T)'s 172 (both electronic), so the main value is unsure.", "ωB97M-V": 125.0, "PBE0-D3(BJ)": 141.1, "r²SCAN-D4": 160.5, "ωB97M(2)": 162.6, "CCSD(T)": 156.1}, {"member": "Mo(NH2)6 (Z = NH2, amido)", "ωB97M-V": 137.0, "PBE0-D3(BJ)": 147.5, "r²SCAN-D4": 167.0, "ωB97M(2)": 169.3, "CCSD(T)": 160.5}], "agreement": {"margin": 4.0, "all methods": {"on_each_member's_sign": {"agree": 3, "disagree": 0}, "on_each_pair's_order": {"agree": 3, "disagree": 0}}, "PBE0-D3(BJ) against ωB97M-V": {"on_each_member's_sign": {"agree": 3, "disagree": 0}, "on_each_pair's_order": {"agree": 3, "disagree": 0}, "mean_difference": 12.1, "mean_absolute_difference_as_percent_of_the_mean_size": 7.8, "mean_absolute_difference_in_changes_between_members_as_percent_of_their_mean_size": 8.3}, "r²SCAN-D4 against ωB97M-V": {"on_each_member's_sign": {"agree": 3, "disagree": 0}, "on_each_pair's_order": {"agree": 3, "disagree": 0}, "mean_difference": 34.9, "mean_absolute_difference_as_percent_of_the_mean_size": 22.5, "mean_absolute_difference_in_changes_between_members_as_percent_of_their_mean_size": 11.9}, "ωB97M(2) against ωB97M-V": {"on_each_member's_sign": {"agree": 3, "disagree": 0}, "on_each_pair's_order": {"agree": 3, "disagree": 0}, "mean_difference": 31.0, "mean_absolute_difference_as_percent_of_the_mean_size": 20.0, "mean_absolute_difference_in_changes_between_members_as_percent_of_their_mean_size": 18.6}, "CCSD(T) against ωB97M-V": {"on_each_member's_sign": {"agree": 3, "disagree": 0}, "on_each_pair's_order": {"agree": 3, "disagree": 0}, "mean_difference": 24.6, "mean_absolute_difference_as_percent_of_the_mean_size": 15.9, "mean_absolute_difference_in_changes_between_members_as_percent_of_their_mean_size": 15.2}}}, {"quantity": "the length of the bond that breaks, in Å", "methods_and_checks": ["Relaxed in PBE0-D3(BJ), in the DFT code. On 33 measured gas-phase bond lengths, PBE0-D3(BJ) is off by a mean of 0.009 Å (0.5%), and passes the marks that were set beforehand."], "members": [{"member": "MoF5(NH2) (Z = F)", "PBE0-D3(BJ)": 1.913}, {"member": "MoCl5(NH2) (Z = Cl)", "PBE0-D3(BJ)": 1.928}, {"member": "Mo(NH2)6 (Z = NH2, amido)", "PBE0-D3(BJ)": 1.981}]}]}